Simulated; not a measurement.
{"formula": "Ca5P8", "space_group": "C2/m", "property": "point defect", "of": {"defect": "C on P's site", "site": ["P", "4i", 0.4475, 0, 0.3366]}, "method": {"name": "HSE06 supercell at one k-point, with the atoms held where r²SCAN left them after a search in PBEsol, and corrected for its size", "program": "VASP 6.6.1, with our DFT code for the band gap and the permittivities, and pydefect 0.10.1 for the correction", "known_error": "Only two deep acceptors' levels were checked, which were 0.06 and 0.13 eV deeper than measured."}, "notes": ["VASP then ran HSE06 on six of the defect's structures and on the perfect cell, with the atoms held. Those are the states that were stable in r²SCAN or might become so, and the hybrid hasn't tested any other charge. The valence-band top is the perfect cell's highest level, moved by r²SCAN's step from its k-point to the true top, and the gap of 1.9 eV is HSE06's by our DFT code.", "Only the nearest neighbours are listed, so longer bonds may be left out.", "The remaining notes are on the crystal's structure and ground state.", "The gap in r²SCAN is typically 20 to 30% too narrow, by our tests."], "caution": "Some of these results are doubtful; see the notes after them.", "structure": {"cell": {"a": 6.911, "b": 11.901, "c": 7.487, "beta": 108.2}, "sites": [["Ca", "2a", 0, 0, 0], ["Ca", "4g", 0, 0.325, 0], ["Ca", "4h", 0, 0.1654, 0.5], ["P", "4i", 0.2784, 0, 0.7422], ["P", "4i", 0.4475, 0, 0.3366], ["P", "8j", 0.2315, 0.3476, 0.7401]], "relaxed_in": "r²SCAN", "starting_structure": "a calculated one from the Materials Project"}, "values": {"host_band_gap_eV": 1.88, "stable_charges": [1, -1], "further_charges_may_be_stable": true, "transition_levels": [{"charges": "+1/-1", "above_valence_band_eV": 0.84, "below_conduction_band_eV": 1.04}]}, "ground_state": {"method": "r²SCAN", "program": "our DFT code", "energy_above_hull_meV_per_atom": 0, "magnetic_order": "none"}, "notes_on_the_results": {"notes": ["Charges from +3 to −1 were calculated, in a supercell of 52 atoms whose images lie 10.9 Å apart. There, at one mean-value k-point, away from Γ, VASP relaxed 17 defect structures with PBEsol, and then, with r²SCAN, the best at each charge that the defect held. A relaxation stops, often at its first step in the second functional, once it is predicted to gain under 4 meV more in the first or 8 meV in the second, and that gain is counted. One that runs out of steps may have up to 50 meV left. The size correction (after Kumagai and Oba) uses a static permittivity of 13.9 to 18.7 by axis. Of three sites it is on the one that is lowest at a charge of −1, by 0.07 and 0.12 eV in PBEsol. Its other charges were started only there, and on another site its levels may differ.", "A charge of +2 isn't counted, since in r²SCAN the last carrier at +2 lies on the host, and is repelled by the defect.", "As the Fermi level rises through the gap, the defect's charge seems to go from +2 to +1, then −1. (+2/+1) isn't settled, and came out 0.03 eV above the valence-band top and 1.85 eV below the conduction-band bottom. (+1/−1) lies 0.84 eV above the valence-band top and 1.04 eV below the conduction-band bottom. It takes more than one electron at once, but there the charge 0 lies 0.07 eV higher, so near that a negative U isn't shown.", "Counting from the valence-band top, the study from r²SCAN's energies, in the same gap, has (+2/+1) at 0.11 eV; (+1/−1) at 0.78 eV. Not all of that study's levels are settled.", "At a charge of −1, it has 4 P at 1.94 Å, where P had 4 P at 2.15 to 2.32 Å. At a charge of +1, it has 4 P at 1.86 to 1.90 Å, where P had 4 P at 2.15 to 2.32 Å, and lies 0.4 Å off the site, and 2 P atoms have moved 0.6 to 0.7 Å towards the defect's site. At a charge of +2, with one unpaired electron and 65% of the atoms' spin on two P, it has 4 P at 1.84 to 1.86 Å, where P had 4 P at 2.15 to 2.32 Å, and lies 0.5 Å off the site, and 2 P atoms have moved 0.6 to 0.8 Å towards the defect's site.", "That near the valence-band top, and at so high a charge, (+2/+1) may not lie in the gap at all, given the error of the correction for the cell's size."]}, "run_times": {"this_property": ["Our DFT code, r²SCAN single point (13 atoms, 32 k-points): 10 s on 4 vCPUs (AMD EPYC).", "Our DFT code, HSE06 single point with band energies (13 atoms, 63 k-points, bands at 5 k-points): 3.4 min on 16 vCPUs (AMD EPYC).", "Our DFT code, r²SCAN single point with band energies (13 atoms, 63 k-points, bands at 4 k-points): 10 s on 4 vCPUs (AMD EPYC).", "Our DFT code, r²SCAN DFPT Γ-point phonons, permittivity and Born charges with their ground state (13 atoms, 84 k-points, further k-points of its own for the field's response): 61 s on 16 vCPUs (AMD EPYC).", "pydefect, finite-size charge corrections, 37 runs: 2 to 4 s each on 4 vCPUs, summing to 1.7 min.", "Its runs, timed or not, include those on the perfect crystal, and the semilocal search for the defect's structures."]}}